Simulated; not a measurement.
{"formula": "LaSeS", "space_group": "P2_1/c", "property": "elastic stiffness", "method": {"name": "r²SCAN, from the stresses under strains of about 1% with the atoms relaxed, at 0 K", "program": "dft", "known_error": "In our tests of r²SCAN on semiconductors and insulators without moments, the bulk modulus was typically 6% from the measured one (167 crystals), and the shear modulus 4%, mostly too high (57). The strained cells have tetrahedra with Blöchl's correction."}, "notes": ["The constants are the independent ones, in Voigt's notation, with x along a and y in the plane of a and b.", "The first three moduli are a polycrystal's, as Hill's means of Reuss's and Voigt's bounds, and they give the sound speeds and the Debye temperature. The hydrostatic bulk modulus is a single crystal's, in the limit of zero pressure. The minimum conductivity is Cahill's estimate of what vibrations alone would carry in the same solid fully disordered, at high temperature, and isn't the crystal's.", "An elastically stable crystal can still have unstable vibrations."], "caution": "The crystal's structure or ground state is in some doubt; see the notes after the results.", "structure": {"cell": {"a": 8.403, "b": 4.189, "c": 8.397, "beta": 90.19}, "sites": [["La", "4e", 0.2142, 0.2162, 0.3724], ["Se", "4e", 0.4976, 0.6779, 0.3829], ["S", "4e", 0.1336, 0.7389, 0.126]], "relaxed_in": "r²SCAN", "starting_structure": "a calculated one from the Materials Project"}, "values": {"bulk_modulus_GPa": 70.1, "shear_modulus_GPa": 40.0, "young_modulus_GPa": 101, "poisson_ratio": 0.26, "elastically_stable": true, "elastic_constants_GPa": {"C11": 146, "C12": 45.4, "C13": 37.2, "C22": 111, "C23": 46.0, "C33": 121, "C44": 51.7, "C55": 34.2, "C66": 35.3, "C15": 0.3, "C25": 2.6, "C35": 3.7, "C46": 1.9}, "density_g_per_cm3": 5.62, "hydrostatic_bulk_modulus_GPa": 69.8, "bulk_modulus_bounds_GPa": [69.8, 70.5], "shear_modulus_bounds_GPa": [39.3, 40.8], "universal_anisotropy_index": 0.2, "bulk_over_shear_modulus": 1.75, "young_moduli_along_x_y_z_GPa": [124, 85.8, 98.7], "linear_compressibilities_along_x_y_z_per_TPa": [3.9, 5.35, 5.07], "longitudinal_sound_speed_km_per_s": 4.69, "transverse_sound_speed_km_per_s": 2.67, "mean_sound_speed_km_per_s": 2.97, "debye_temperature_K": 304, "minimum_lattice_thermal_conductivity_W_per_m_K": 0.66}, "ground_state": {"method": "r²SCAN", "program": "dft", "energy_above_hull_meV_per_atom": 0, "magnetic_order": "none"}, "notes_on_the_results": {"notes": ["The remaining notes are on the crystal's structure and ground state.", "In r²SCAN, a gap as narrow as this crystal's is often half the real one, or less."]}, "run_times": {"this_property": ["r²SCAN relaxation in a fixed cell for the elastic constants, 8 runs (12 atoms, 1,024 k-points): from 44 s (4 steps) to 4.5 min (5 steps) on 16 vCPUs, summing to 16 min."]}}